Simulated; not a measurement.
{"formula": "Na4Y3BiS8", "space_group": "R-3m", "property": "relaxed structure and formation energy", "method": {"name": "r²SCAN", "program": "dft", "known_error": "On compounds other than oxides and halides in our tests, it missed measured formation enthalpies by 0.06 eV per atom and volumes by 1.6% on average. Its competing phases and elements may have used any of our builds. Put on one zero, their energies agreed within 0.13 meV per atom in nine of ten, but about one magnetic run in fifty ended in another state."}, "notes": ["A learned potential took the relaxation's first steps, and DFT finished it. No distortion of lower symmetry was looked for, except any that an order of spins or orbitals brings, so the crystal may be unstable against one.", "The values with spin–orbit coupling rest on a further run, with no atom moved. All the others leave it out. In our tests on four compounds of Pb, formation energies lay 0.12 eV per atom below measured enthalpies on average without the coupling, and 0.03 below with it.", "The hull is built from a list of measured and predicted phases of these elements, in the same method. Most of those were relaxed by a learned potential and then loosely by DFT, which in a few left the potential's cell as it was.", "In our tests the cohesive energies of 22 transition metals missed by 0.4 eV per atom on average, and a compound carries its elements' errors in proportion.", "Without spin–orbit coupling, which lowers free atoms of Tl, Pb, Bi and Po, the cohesive energy is too high.", "A label such as Na1 counts that element's sites, in the structure's order.", "Our list of phases has no other structure of this formula, so none was compared.", "Without spin–orbit coupling, the gap in r²SCAN of a compound of Pb, Bi or Po can be far wider than the real one, as it is in PbTe and Bi₂Te₃.", "With spin–orbit coupling a gap in r²SCAN is usually too narrow, so it needn't be nearer the real one than the gap without."], "caution": "Some of these results are doubtful; see the notes after them.", "values": {"formation_energy_eV_per_atom": -1.828, "energy_above_hull_meV_per_atom": 1, "cohesive_energy_eV_per_atom": 4.49, "band_gap_eV": 2.7, "density_g_per_cm3": 3.72, "volume_Å3_per_atom": 22.99, "magnetic_order": "none", "formation_energy_with_spin_orbit_eV_per_atom": -1.805, "band_gap_with_spin_orbit_eV": 2.46, "dimensions_of_bonding": 3, "is_polar": false, "nearest_neighbours_Å": {"Y–S": 2.76, "Bi–S": 2.81, "Na–S": 2.88}, "neighbours": {"Na1": "6 S at 2.88 Å [NaS₆ octahedron, angles 86 to 94°]", "Na2": "6 S at 2.93 Å [NaS₆ octahedron, angles 86 to 94°]", "Y": "6 S at 2.76 Å [YS₆ octahedron, angles 87 to 93°]", "Bi": "6 S at 2.81 Å [BiS₆ octahedron]", "S1": "3 Y at 2.76 Å and 3 Na at 2.93 Å", "S2": "2 Y at 2.76 Å, 1 Bi at 2.81 Å and 3 Na (1 at 2.88 and 2 at 2.93 Å)"}, "shortest_distances_of_other_pairs_Å": {"Na–Na": 4.0, "Y–Y": 4.0, "Y–Bi": 4.0}, "lowest_mixture_of_other_formulas": [{"formula": "NaYS2", "space_group": "R-3m", "share_of_atoms": 0.75, "formation_energy_eV_per_atom": -2.146, "structure_is_from": "the Materials Project"}, {"formula": "NaBiS2", "space_group": "R-3m", "share_of_atoms": 0.25, "formation_energy_eV_per_atom": -0.878, "structure_is_from": "the Materials Project"}], "energy_above_that_mixture_meV_per_atom": 1}, "structure": {"cell": {"a": 7.999, "c": 19.911}, "sites": [["Na", "3a", 0, 0, 0], ["Na", "9e", 0.5, 0, 0], ["Y", "9d", 0.5, 0, 0.5], ["Bi", "3b", 0, 0, 0.5], ["S", "6c", 0, 0, 0.2424], ["S", "18h", 0.1636, 0.8364, 0.0896]], "relaxed_in": "r²SCAN", "before_relaxation": {"source": "a calculated one from the Alexandria database", "space_group": "R-3m", "cell": {"a": 8.031, "c": 20.103}, "sites": [["Na", "3a", 0, 0, 0], ["Na", "9e", 0.5, 0, 0], ["Y", "9d", 0.5, 0, 0.5], ["Bi", "3b", 0, 0, 0.5], ["S", "6c", 0, 0, 0.2419], ["S", "18h", 0.1634, 0.8366, 0.09]]}}, "notes_on_the_results": {"notes": ["Through its 6 S, Na1 shares edges with 6 Na and 6 Y, and corners with 6 Bi. Through its 6 S, Na2 shares edges with 6 Na, 4 Y and 2 Bi, and corners with 6 Y. Through its 6 S, Y shares edges with 6 Na, 4 Y and 2 Bi, and corners with 6 Na. Through its 6 S, Bi shares edges with 6 Na and 6 Y, and corners with 6 Na.", "The formation energy is relative to bcc Na, hcp Y (ferromagnetic in r²SCAN, unlike the real metal; the moments lower that metal by about 40 meV per Y atom), rhombohedral Bi and orthorhombic S₈.", "No moments survive from a start with parallel spins.", "Whether the band gap is direct is left open, since the calculated cell is nearly 4 copies of a smaller one, whose bands it folds together."]}, "run_times": {"relaxation_and_ground_state": ["The learned potential PET-MAD, first guess at the structure, which DFT may not use (16 atoms): 12 s on 4 vCPUs (AMD EPYC).", "r²SCAN single point, 3 runs (16 atoms): from 10 s (16 k-points) to 32 s (5×5×5 k-mesh) on 4 vCPUs (Intel Xeon), summing to 69 s.", "r²SCAN relaxation (16 atoms, 3×3×3 k-mesh, 4 steps): 10 s on 4 vCPUs (Intel Xeon).", "r²SCAN single point with band energies (16 atoms, 3×3×3 k-mesh, bands at 40 k-points): 5 s on 16 vCPUs (AMD EPYC).", "r²SCAN single point with band energies (16 atoms, 3×3×3 k-mesh, bands at 28 k-points): 33 s on 4 vCPUs (Intel Xeon).", "r²SCAN+SOC single point with band energies, 2 runs (16 atoms, 16 k-points): 11 s (bands at 10 k-points) and 14 s (with a search for the band edges over many further k-points) on 16 vCPUs (Intel Xeon).", "Together these used 16 vCPU-minutes."]}}